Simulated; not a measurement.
{"material": "Ag(001) on NiGe(111) (MnP structure)", "family": "metal films on silicides and a germanide", "design": {"metal": "Ag(001)", "substrate": "NiGe(111)"}, "interface": "Ag(001) on NiGe(111) (MnP structure)", "metal_structure": "fcc", "model": "A clean film on a clean face, at 0 K. It is strained to a common cell with at least six of its atoms to a layer, and never to a smaller one or a multiple of that, even where the two lattices match, so it usually meets the face at many different sites. The work of adhesion is the work to part them, or twice the metal's surface energy if that is less. The contact angle follows from it by the Young–Dupré equation.", "method": "r²SCAN+rVV10 with PAW at 450 eV, in the DFT code. The learned potential PET-MAD searched for the face's reconstruction and the film's placing, and DFT relaxed the lowest that it found, with the ceramic's lower half held and the film's outer layers rigid. There is no dipole correction. Each material's crystal and surface energy, and an insulator's band edges, were calculated once beforehand, and aren't among this design's timed runs.", "check_against_measurements": {"summary": "No measurement of wetting was found for these crystals, so the values are unchecked. On insulating oxides and halides, the same method's changes were 0.73 J/m² off, against 0.84 for predicting none.", "properties": {}}, "known_limit": "The work to part is the strained film's, while the metal's surface energy is the unstrained one. The contact angle, the cap on the work of adhesion and any interface energy therefore mix the two, and may be biased where the strain changes the film's area by over 5%, as it does in this cell. The size of that bias wasn't calculated.", "work_of_adhesion_J_per_m2": 1.84, "work_to_part_J_per_m2": 1.84, "work_to_part_before_sides_relax_J_per_m2": 1.96, "work_to_part_by_PET_MAD_J_per_m2": 1.5, "given_back_as_sides_relax_J_per_m2": {"film": 0.03, "ceramic": 0.09}, "contact_angle_degrees": 65, "metal_surface_energy_J_per_m2": 1.29, "ceramic_surface_energy_mean_of_both_faces_J_per_m2": 1.65, "first_layer_above_highest_ceramic_atom_angstrom": 1.97, "first_layer_to_nearest_ceramic_atom": {"Ag–Ge": {"least_angstrom": 2.54, "mean_angstrom": 2.62, "film_atoms": 9, "film_atoms_near_the_least": 9, "near_means_within_angstrom": 0.35}, "Ag–Ni": {"least_angstrom": 2.8, "mean_angstrom": 3.18, "film_atoms": 9, "film_atoms_near_the_least": 6, "near_means_within_angstrom": 0.35}}, "in_the_top_angstrom_of_a_cell_of_the_bare_face": "3 Ge", "area_angstrom2": 81.6, "film_principal_strains": [0.068, 0.0223], "angle_as_laid_between_film_shortest_in_plane_bond_and_face_shortest_repeat_degrees": 44.6, "k_mesh": [4, 2, 1], "crystals": ["NiGe is indexed in Pnma, with a = 5.301 Å, b = 3.433 Å, c = 5.782 Å, as DFT relaxed it. It started from the Crystallography Open Database's entry 9008935, which PET-MAD relaxed first."], "structure_relaxed_by_PET_MAD": {"cell_angstrom": [[-1.866, 6.46, 0.0], [-10.765, -6.46, 0.0], [0.0, 0.0, 27.923]], "elements": ["Ge", "Ge", "Ni", "Ni", "Ge", "Ge", "Ge", "Ge", "Ni", "Ni", "Ge", "Ge", "Ni", "Ni", "Ni", "Ni", "Ge", "Ge", "Ni", "Ni", "Ge", "Ge", "Ge", "Ge", "Ni", "Ni", "Ge", "Ge", "Ni", "Ni", "Ni", "Ni", "Ge", "Ge", "Ni", "Ni", "Ge", "Ge", "Ge", "Ge", "Ni", "Ni", "Ge", "Ge", "Ni", "Ni", "Ni", "Ni", "Ge", "Ge", "Ni", "Ni", "Ge", "Ge", "Ge", "Ge", "Ni", "Ni", "Ge", "Ge", "Ni", "Ni", "Ni", "Ni", "Ag", "Ag", "Ag", "Ag", "Ag", "Ag", "Ag", "Ag", "Ag", "Ag", "Ag", "Ag", "Ag", "Ag", "Ag", "Ag", "Ag", "Ag", "Ag", "Ag", "Ag", "Ag", "Ag", "Ag", "Ag", "Ag", "Ag", "Ag", "Ag", "Ag", "Ag", "Ag", "Ag", "Ag", "Ag", "Ag"], "positions_angstrom": [[-5.816, 2.986, 5.5], [-10.265, -3.475, 5.5], [-5.622, -1.825, 5.874], [-11.937, -1.825, 5.874], [-4.12, -0.046, 5.765], [-10.436, -0.046, 5.765], [-3.363, 5.435, 5.924], [-7.812, -1.025, 5.924], [-6.379, 0.759, 6.163], [-10.828, -5.702, 6.163], [-1.985, 2.28, 6.201], [-8.301, 2.28, 6.201], [-4.21, 1.978, 6.999], [-8.659, -4.482, 6.999], [-3.294, -1.88, 7.229], [-9.61, -1.88, 7.229], [-5.588, -2.216, 8.124], [-11.903, -2.216, 8.124], [-1.098, -0.646, 8.326], [-7.413, -0.646, 8.326], [-5.98, 1.18, 8.425], [-10.429, -5.28, 8.425], [-3.387, 0.144, 8.519], [-9.702, 0.144, 8.519], [-1.968, 1.981, 8.674], [-8.284, 1.981, 8.674], [-3.775, 3.539, 8.74], [-8.224, -2.922, 8.74], [-6.042, 3.192, 9.642], [-10.491, -3.268, 9.642], [-5.157, -0.655, 9.914], [-11.472, -0.655, 9.914], [-2.958, 5.502, 10.676], [-7.404, -0.951, 10.681], [-2.972, 0.502, 10.875], [-9.281, 0.511, 10.87], [-1.531, 2.356, 10.947], [-7.862, 2.376, 10.957], [-5.151, 1.34, 11.386], [-9.601, -5.135, 11.41], [-3.824, 3.211, 11.0], [-8.263, -3.256, 11.032], [-3.836, -1.768, 11.524], [-10.13, -1.744, 11.506], [-1.574, 4.334, 12.151], [-6.046, -2.123, 12.195], [-0.876, 0.661, 12.467], [-7.152, 0.686, 12.444], [-2.916, 0.249, 13.886], [-9.197, 0.221, 14.244], [-5.102, 1.099, 13.85], [-9.544, -5.42, 13.843], [-4.415, 3.251, 14.474], [-8.906, -3.188, 14.338], [-7.049, 2.639, 13.933], [-0.725, 2.614, 13.964], [-4.297, -1.618, 13.999], [-10.61, -1.608, 13.918], [-6.446, -0.77, 14.272], [-12.774, -0.876, 14.222], [-3.831, 4.853, 12.918], [-8.284, -1.495, 12.907], [-2.874, 2.312, 13.005], [-7.313, -4.256, 13.06], [-11.816, 4.177, 16.548], [-9.71, 1.981, 16.37], [-9.622, 6.313, 16.506], [-14.027, 1.993, 16.424], [-11.876, -0.078, 16.478], [-16.239, -0.15, 16.384], [-15.89, 4.316, 16.498], [-18.363, -2.327, 16.362], [-18.27, 1.978, 16.457], [-11.698, 6.351, 18.455], [-9.659, 4.143, 18.414], [-7.661, 2.038, 18.424], [-13.888, 4.182, 18.46], [-11.861, 2.019, 18.421], [-16.103, 2.028, 18.386], [-14.073, -0.083, 18.42], [-18.259, -0.157, 18.428], [-16.238, -2.281, 18.397], [-11.786, 4.179, 20.386], [-9.76, 2.025, 20.386], [-9.601, 6.332, 20.386], [-13.971, 2.025, 20.386], [-11.945, -0.128, 20.386], [-16.155, -0.128, 20.386], [-15.996, 4.179, 20.386], [-18.34, -2.282, 20.386], [-18.181, 2.025, 20.386], [-11.706, 6.332, 22.423], [-9.681, 4.179, 22.423], [-7.655, 2.025, 22.423], [-13.891, 4.179, 22.423], [-11.865, 2.025, 22.423], [-16.076, 2.025, 22.423], [-14.05, -0.128, 22.423], [-18.26, -0.128, 22.423], [-16.235, -2.281, 22.423]]}, "structure_relaxed_by_DFT": {"cell_angstrom": [[-1.866, 6.46, 0.0], [-10.765, -6.46, 0.0], [0.0, 0.0, 27.923]], "elements": ["Ge", "Ge", "Ni", "Ni", "Ge", "Ge", "Ge", "Ge", "Ni", "Ni", "Ge", "Ge", "Ni", "Ni", "Ni", "Ni", "Ge", "Ge", "Ni", "Ni", "Ge", "Ge", "Ge", "Ge", "Ni", "Ni", "Ge", "Ge", "Ni", "Ni", "Ni", "Ni", "Ge", "Ge", "Ni", "Ni", "Ge", "Ge", "Ge", "Ge", "Ni", "Ni", "Ge", "Ge", "Ni", "Ni", "Ni", "Ni", "Ge", "Ge", "Ni", "Ni", "Ge", "Ge", "Ge", "Ge", "Ni", "Ni", "Ge", "Ge", "Ni", "Ni", "Ni", "Ni", "Ag", "Ag", "Ag", "Ag", "Ag", "Ag", "Ag", "Ag", "Ag", "Ag", "Ag", "Ag", "Ag", "Ag", "Ag", "Ag", "Ag", "Ag", "Ag", "Ag", "Ag", "Ag", "Ag", "Ag", "Ag", "Ag", "Ag", "Ag", "Ag", "Ag", "Ag", "Ag", "Ag", "Ag", "Ag", "Ag"], "positions_angstrom": [[-5.816, 2.986, 5.5], [-10.265, -3.475, 5.5], [-5.622, -1.825, 5.874], [-11.937, -1.825, 5.874], [-4.12, -0.046, 5.765], [-10.436, -0.046, 5.765], [-3.363, 5.435, 5.924], [-7.812, -1.025, 5.924], [-6.379, 0.759, 6.163], [-10.828, -5.702, 6.163], [-1.985, 2.28, 6.201], [-8.301, 2.28, 6.201], [-4.21, 1.978, 6.999], [-8.659, -4.482, 6.999], [-3.294, -1.88, 7.229], [-9.61, -1.88, 7.229], [-5.588, -2.216, 8.124], [-11.903, -2.216, 8.124], [-1.098, -0.646, 8.326], [-7.413, -0.646, 8.326], [-5.98, 1.18, 8.425], [-10.429, -5.28, 8.425], [-3.387, 0.144, 8.519], [-9.702, 0.144, 8.519], [-1.968, 1.981, 8.674], [-8.284, 1.981, 8.674], [-3.775, 3.539, 8.74], [-8.224, -2.922, 8.74], [-6.042, 3.192, 9.642], [-10.491, -3.268, 9.642], [-5.157, -0.655, 9.914], [-11.472, -0.655, 9.914], [-2.968, 5.505, 10.676], [-7.402, -0.958, 10.676], [-2.979, 0.493, 10.886], [-9.279, 0.491, 10.885], [-1.532, 2.339, 10.942], [-7.862, 2.366, 10.944], [-5.167, 1.348, 11.357], [-9.602, -5.138, 11.41], [-3.818, 3.207, 11.003], [-8.261, -3.261, 11.034], [-3.838, -1.755, 11.522], [-10.134, -1.746, 11.493], [-1.58, 4.31, 12.118], [-6.055, -2.157, 12.174], [-0.872, 0.682, 12.47], [-7.162, 0.711, 12.428], [-2.906, 0.278, 13.914], [-9.178, 0.229, 14.261], [-5.101, 1.125, 13.802], [-9.528, -5.409, 13.835], [-4.433, 3.283, 14.443], [-8.89, -3.158, 14.288], [-7.058, 2.645, 13.947], [-0.705, 2.636, 13.937], [-4.316, -1.588, 13.938], [-10.603, -1.59, 13.865], [-6.446, -0.739, 14.232], [-12.758, -0.876, 14.179], [-3.835, 4.893, 12.897], [-8.291, -1.447, 12.862], [-2.871, 2.337, 13.02], [-7.316, -4.264, 13.042], [-11.844, 4.148, 16.498], [-9.751, 1.99, 16.347], [-9.608, 6.337, 16.464], [-14.036, 1.961, 16.363], [-11.883, -0.098, 16.446], [-16.247, -0.166, 16.374], [-15.889, 4.312, 16.446], [-18.381, -2.338, 16.307], [-18.256, 1.995, 16.441], [-11.702, 6.344, 18.358], [-9.677, 4.147, 18.312], [-7.681, 2.04, 18.335], [-13.902, 4.166, 18.37], [-11.876, 2.011, 18.33], [-16.102, 2.027, 18.295], [-14.084, -0.087, 18.325], [-18.27, -0.159, 18.338], [-16.245, -2.29, 18.303], [-11.796, 4.178, 20.236], [-9.77, 2.025, 20.236], [-9.611, 6.332, 20.236], [-13.981, 2.025, 20.236], [-11.955, -0.129, 20.236], [-16.166, -0.129, 20.236], [-16.006, 4.178, 20.236], [-18.35, -2.282, 20.236], [-18.191, 2.025, 20.236], [-11.716, 6.332, 22.274], [-9.691, 4.178, 22.274], [-7.665, 2.025, 22.274], [-13.901, 4.178, 22.274], [-11.876, 2.025, 22.274], [-16.086, 2.025, 22.274], [-14.06, -0.128, 22.274], [-18.271, -0.128, 22.274], [-16.245, -2.282, 22.274]]}, "run_times": ["search of a film's placings with PET-MAD (100 atoms): 70 s on 16 vCPUs (AMD EPYC).", "r²SCAN+rVV10 relaxation of a slab, 5 runs (36 to 100 atoms): 48 to 1,313 s each on 16 vCPUs (AMD EPYC, Intel Xeon)."]}